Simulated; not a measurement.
{"formula": "Sr5(BO3)3F", "space_group": "Pnma", "property": "spin–orbit splittings at the band edges", "method": {"name": "r²SCAN with spin–orbit coupling", "program": "dft", "known_error": "In our tests on 11 semiconductors with no atom heavier than tellurium, r²SCAN's split-off energies were typically 5% under the measured ones (in Carrier and Wei, arXiv:cond-mat/0403409), while its gaps are usually too narrow, and its spin splittings have had only one test against measurement (Sakano et al., arXiv:1205.3005)."}, "notes": ["The bands, and so the gap, were made self-consistent with spin–orbit coupling, with no atom moved.", "The crystal has an inversion, which with time reversal keeps every level twofold, so no band's spins are split.", "Coordinates of k are in the reciprocal axes of the conventional cell.", "The remaining notes are on the crystal's structure and ground state.", "The gap in r²SCAN is typically 20 to 30% too narrow, by our tests."], "values": {"r²SCAN_gap_without_the_coupling_eV": 4.88, "r²SCAN_gap_with_the_coupling_eV": 4.88, "valence_top_at": "near k = (0, 0.5, 0.17)", "conduction_bottom_at": "Γ", "valence_spin_splitting_meV": 0, "valence_spin_splitting_coefficient_α_eV_Å": 0, "conduction_spin_splitting_meV": 0, "conduction_spin_splitting_coefficient_α_eV_Å": 0}, "structure": {"cell": {"a": 7.23, "b": 14.07, "c": 9.818}, "sites": [["Sr", "4c", 0.2111, 0.25, 0.0195], ["Sr", "8d", 0.0288, 0.6126, 0.2532], ["Sr", "8d", 0.2483, 0.6199, 0.8741], ["B", "4c", 0.2179, 0.25, 0.6107], ["B", "8d", 0.1994, 0.0387, 0.0615], ["O", "4c", 0.0563, 0.25, 0.5373], ["O", "4c", 0.2153, 0.25, 0.7518], ["O", "4c", 0.3853, 0.25, 0.5447], ["O", "8d", 0.092, 0.0899, 0.1518], ["O", "8d", 0.219, 0.0449, 0.6041], ["O", "8d", 0.2231, 0.0694, 0.9286], ["F", "4c", 0.3656, 0.25, 0.2358]], "relaxed_in": "r²SCAN", "starting_structure": "a measured one from the Crystallography Open Database"}, "ground_state": {"method": "r²SCAN", "program": "dft", "energy_above_hull_meV_per_atom": 3, "magnetic_order": "none"}, "notes_on_the_results": {"notes": ["Without the coupling, neither edge is a threefold level that lies clear of the other bands, so no split-off energy is given."]}, "run_times": {"this_property": ["r²SCAN+SOC single point with band energies (72 atoms, 12 k-points, with a search for the band edges over many further k-points): 98 s on 16 vCPUs (AMD EPYC)."]}}